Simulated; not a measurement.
{"series": "Al(CH3CH(CH2)CH3)Cl* → AlCl* + CH3CH(CH2)CH3* (CH3CH(CH2)CH3 is isobutyl, C4H9), on the clean faces of conductors", "what_changes": "the face", "about": "These values are gathered from the members' own records, and the series may have further members that aren't given here. A pair of members is compared in the methods that have both. The methods disagree on it if two put it in opposite orders, each by more than any stated margin, and it's otherwise too close to tell if one is within that margin. Signs are counted likewise. A percentage is null where the mean size is within the margin. Agreement between methods doesn't show that they're right.", "quantities": [{"quantity": "the reaction's energy, in eV", "methods_and_checks": ["Plane-wave PAW DFT. rev-vdW-DF2 made the structures and vibrations, from starts that learned potentials proposed, and r²SCAN+rVV10, optB88-vdW and RPBE are single points on those structures. optB88-vdW is close kin to rev-vdW-DF2, so their agreement shows little, and RPBE has no dispersion, so it binds large fragments too weakly. A star marks what is adsorbed. Each fragment is alone in its cell on a clean face, where a film that grows is crowded and rough. Energies are electronic, with no zero-point energy unless they say so. Against 9 binding energies of H, O and small molecules on Ru, Rh and Ir, derived from measurements, the mean absolute error was 0.33 eV (29% of the mean size) in rev-vdW-DF2, 0.49 (43%) in r²SCAN+rVV10, 0.33 (29%) in optB88-vdW and 0.29 (25%) in RPBE. In rev-vdW-DF2, all of them were too strong. RPBE's error is mostly that of NH₃ and two alkanes, which it binds too weakly or not at all. In rev-vdW-DF2, 7 differences between them of over 0.2 eV (0.61 on average) were 25% off, and 100% had the right sign. So rev-vdW-DF2 missed our pass mark (0.2 eV and 25%, with differences under 50% off and 85% right in sign). Trends between faces are barely tested. No measured case had a halogen, a precursor or a large ligand, or was on Mo or a compound. In all 26 whole reactions that were checked against tabulated enthalpies (of metal halides, carbonyls and RuO₄), all four methods put the way from the gaseous precursor to the film too far uphill, by a mean 1.6 to 1.9 eV a molecule (47% to 57% of the mean size). Their spread doesn't show this error, and how it's shared among the steps is unknown."], "members": [{"member": "Al₃Sc(111)", "rev-vdW-DF2": 0.42, "r²SCAN+rVV10": 0.32, "optB88-vdW": 0.47, "RPBE": 0.41}, {"member": "Al₃Ta(110)", "rev-vdW-DF2": 0.67, "r²SCAN+rVV10": 0.79, "optB88-vdW": 0.64, "RPBE": 0.59}, {"member": "Al₃Ti(110)", "rev-vdW-DF2": 0.49, "r²SCAN+rVV10": 0.53, "optB88-vdW": 0.48, "RPBE": 0.38}, {"member": "CoAl(110)", "rev-vdW-DF2": -0.19, "r²SCAN+rVV10": -0.28, "optB88-vdW": -0.05, "RPBE": -0.06}, {"member": "D0₂₃-ZrAl₃(110)", "rev-vdW-DF2": 0.42, "r²SCAN+rVV10": 0.39, "optB88-vdW": 0.43, "RPBE": 0.3}, {"member": "IrAl(110)", "rev-vdW-DF2": -0.21, "r²SCAN+rVV10": -0.34, "optB88-vdW": -0.1, "RPBE": -0.15}, {"member": "NiAl(100)", "rev-vdW-DF2": -0.52, "optB88-vdW": -0.52}, {"member": "NiAl(110)", "rev-vdW-DF2": 0.6, "r²SCAN+rVV10": 0.51, "optB88-vdW": 0.66, "RPBE": 0.66}, {"member": "Ni₂Al₃(10-11)", "rev-vdW-DF2": -0.38, "r²SCAN+rVV10": -0.36, "optB88-vdW": -0.39, "RPBE": -0.56}, {"member": "RhAl(110)", "rev-vdW-DF2": 0.03, "r²SCAN+rVV10": -0.04, "optB88-vdW": 0.11, "RPBE": 0.11}, {"member": "RuAl(100)", "rev-vdW-DF2": 0.3, "r²SCAN+rVV10": 0.66, "optB88-vdW": 0.29, "RPBE": 0.29}, {"member": "RuAl(110)", "rev-vdW-DF2": -0.19, "r²SCAN+rVV10": -0.29, "optB88-vdW": -0.03, "RPBE": -0.16}, {"member": "γ-TiAl(110)", "rev-vdW-DF2": 0.39, "r²SCAN+rVV10": 0.43, "optB88-vdW": 0.38, "RPBE": 0.26}, {"member": "η₂-CuAl(001)", "rev-vdW-DF2": -0.01, "r²SCAN+rVV10": 0.1, "optB88-vdW": -0.04, "RPBE": 0.19}, {"member": "θ-CuAl₂(001)", "rev-vdW-DF2": 0.35, "r²SCAN+rVV10": 0.47, "optB88-vdW": 0.43, "RPBE": 0.34}, {"member": "θ-CuAl₂(101)", "rev-vdW-DF2": 0.1, "r²SCAN+rVV10": -0.04, "optB88-vdW": 0.17, "RPBE": -0.07}]}, {"quantity": "the barrier, as the rise from the reactants to the highest of them, the top and the products, in eV", "methods_and_checks": ["Plane-wave PAW DFT. rev-vdW-DF2 made the structures and vibrations, from starts that learned potentials proposed, and r²SCAN+rVV10, optB88-vdW and RPBE are single points on those structures. optB88-vdW is close kin to rev-vdW-DF2, so their agreement shows little, and RPBE has no dispersion, so it binds large fragments too weakly. A star marks what is adsorbed. Each fragment is alone in its cell on a clean face, where a film that grows is crowded and rough. Energies are electronic, with no zero-point energy unless they say so. Against 15 barriers of small molecules on Ru, Rh, Ir and NiAl, derived from measurements (three are those of functionals that match molecular beams, one of them RPBE), the mean absolute error was 0.41 eV (46% of the mean size) in rev-vdW-DF2, 0.50 (55%) in r²SCAN+rVV10, 0.35 (39%) in optB88-vdW and 0.16 (18%) in RPBE. On average rev-vdW-DF2 put the 7 from the gas 0.56 eV (77%) too low, the 5 splittings on the surface 0.29 eV (31%) too low and the 3 recombinations 0.28 eV (22%) too high. In rev-vdW-DF2, 29 differences between them of over 0.2 eV (0.87 on average) were 58% off, and 86% had the right sign. So rev-vdW-DF2 missed our pass mark (0.2 eV and 25%, with differences under 50% off and 85% right in sign). RPBE met it. Trends between faces are barely tested. No measured case had a halogen, a precursor or a large ligand, or was on Mo or a silicide. In all 26 whole reactions that were checked against tabulated enthalpies (of metal halides, carbonyls and RuO₄), all four methods put the way from the gaseous precursor to the film too far uphill, by a mean 1.6 to 1.9 eV a molecule (47% to 57% of the mean size). Their spread doesn't show this error, and how it's shared among the steps is unknown."], "members": [{"member": "Al₃Sc(111)", "rev-vdW-DF2": 1.17, "r²SCAN+rVV10": 1.21, "optB88-vdW": 1.19, "RPBE": 1.19}, {"member": "Al₃Ta(110)", "note": "On the lowest proposed path DFT found no saddle, and its products relaxed straight back to the reactants. The path may rise further, so the barrier is a lower bound for it.", "rev-vdW-DF2": 0.67, "r²SCAN+rVV10": 0.79, "optB88-vdW": 0.64, "RPBE": 0.66}, {"member": "Al₃Ti(110)", "rev-vdW-DF2": 0.49, "r²SCAN+rVV10": 0.53, "optB88-vdW": 0.48, "RPBE": 0.47}, {"member": "CoAl(110)", "rev-vdW-DF2": 0.42, "r²SCAN+rVV10": 0.42, "optB88-vdW": 0.5}, {"member": "D0₂₃-ZrAl₃(110)", "r²SCAN+rVV10": 0.54, "optB88-vdW": 0.59, "RPBE": 0.62}, {"member": "IrAl(110)", "r²SCAN+rVV10": 0.42, "optB88-vdW": 0.65, "RPBE": 0.87}, {"member": "NiAl(100)", "note": "On a rigid slab the saddle has no imaginary mode, so its lowest one is left out of the rates. ", "rev-vdW-DF2": 0.3, "r²SCAN+rVV10": 0.28, "optB88-vdW": 0.34, "RPBE": 0.43}, {"member": "NiAl(110)", "rev-vdW-DF2": 0.72, "r²SCAN+rVV10": 0.65, "optB88-vdW": 0.75, "RPBE": 0.96}, {"member": "Ni₂Al₃(10-11)", "rev-vdW-DF2": 0.43, "r²SCAN+rVV10": 0.43, "optB88-vdW": 0.45, "RPBE": 0.51}, {"member": "RhAl(110)", "rev-vdW-DF2": 0.45, "r²SCAN+rVV10": 0.34, "optB88-vdW": 0.51, "RPBE": 0.73}, {"member": "RuAl(100)", "rev-vdW-DF2": 0.78, "r²SCAN+rVV10": 1.01, "optB88-vdW": 0.81, "RPBE": 0.91}, {"member": "RuAl(110)", "rev-vdW-DF2": 0.27, "r²SCAN+rVV10": 0.24, "optB88-vdW": 0.36, "RPBE": 0.33}, {"member": "γ-TiAl(110)", "rev-vdW-DF2": 0.41, "r²SCAN+rVV10": 0.43, "optB88-vdW": 0.42, "RPBE": 0.43}, {"member": "η₂-CuAl(001)", "note": "On a rigid slab the saddle has no imaginary mode, so its lowest one is left out of the rates.", "rev-vdW-DF2": 0.61, "r²SCAN+rVV10": 0.77, "RPBE": 0.75}, {"member": "θ-CuAl₂(001)", "rev-vdW-DF2": 0.63, "r²SCAN+rVV10": 0.7, "optB88-vdW": 0.62, "RPBE": 0.6}, {"member": "θ-CuAl₂(101)", "rev-vdW-DF2": 0.69, "r²SCAN+rVV10": 0.54, "optB88-vdW": 0.73, "RPBE": 0.8}]}]}